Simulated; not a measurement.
{"property": "binding energies and charge levels of a defect pair", "host": "zinc-blende CdTe", "formula": "CdTe", "space_group": "F-43m", "defect": "Ga on a site of Cd next to Ga on a site of Cd", "symbol": "Ga_Cd–Ga_Cd", "method": "The defects' values and the gaps are calculated by DFT, and not measured. The main ones are the hybrid HSE06's, with r²SCAN's beside them where those were obtained. The program is the DFT code, a plane-wave PAW code, at 420 eV, with one mean-value k-point in each supercell. In every functional the cell is held at r²SCAN's lattice, and the host's sites and the distances between them are r²SCAN's. At each charge r²SCAN relaxed many starts in the small cell (sites, bonds made or broken, spins and random moves), and the best of those in the main cell. HSE06 then relaxed the best few at the charges that might be stable, with further starts where a carrier might settle on one atom. Charged cells have Kumagai and Oba's correction (Phys. Rev. B 89, 195205), by our own code, with the static permittivity. Band edges are the perfect crystal's in the same functional, a hybrid's from a coarse mesh plus r²SCAN's change to a fine one, and they aren't shifted to the measured gap. As a check of the size, r²SCAN's lowest structures were relaxed again in the large cell. There is no spin–orbit coupling, dispersion term or vibrational energy. Each run's spin is collinear and fixed. Open shells with no net spin were tried only on dangling bonds in a covalent crystal, or where some moments had turned over by themselves. Holes on separate anions were mostly tried only with parallel spins, so their net spin is undecided.", "known_error": "Against 60 measured levels of pairs, most of them in Si and none a deep one in an oxide, this method's HSE06 missed by 0.09 eV on average and by at most 0.42, so close levels or spins may be in the wrong order, and 14 of the 60 came out metastable or at or beyond a band's edge. Against 18 measured binding energies HSE06 missed by 0.21 eV on average and by at most 0.74, nearly always binding too strongly. Other functionals' values weren't checked against measurements. Levels in wide-gap oxides and nitrides are probably less sure, since they move with the share of exact exchange. The large cell moved about 95% of r²SCAN's levels and bindings by 0.09 eV or less, though it tends to move a layered host's further. Searching 61 defects again, with three times the random moves, found a lower state in HSE06 for 5 of them, by 0.2 to 0.5 eV, and at 7 of 183 stable charges.", "definitions": "The two parts are nearest neighbours of their kinds of site, and an interstitial lies beside its partner or on an atom beside it. A binding energy is the separate parts' energy less the pair's, so it's positive where they attract. At a fixed charge the parts share it in the cheapest way that their counted states allow, which may leave a hole (h⁺) or an electron (e⁻) to the crystal. At a given Fermi level each has its own stable charge, and electrons come and go at that level. A neutral defect is the lowest of its neutral state and its charged ones with their carriers given to the crystal, at the band's edge or self-trapped. Each charge has the lowest sites, shape and spin that were found for it, so a level may join states on unlike sites. Levels are thermodynamic. Stable charges, structures and unlabelled values are HSE06's. A level at or just beyond an edge is of a localised state, and may lie inside the real gap, above all where HSE06's is too narrow. Another functional's values are for the same charges, from its own valence band, and may lie outside its own gap. They're left out where no such state was obtained in it, or its lowest isn't counted. A state isn't counted if a carrier has over 30% of its weight spread on the far half of the atoms, so shallow, hydrogen-like levels are missing, and such a donor or acceptor shows as charged across the gap. Nor is one in which the host breaks down at an extreme charge, by joining its anions with more holes than the parts bring or by further atoms leaving their sites, though most that have a milder charge's shape do count, as do most pairs with v_O at +2. Such states weren't searched in full. A state's energy is its cell's less the perfect cell's, with its electrons exchanged at the valence band's top and no reservoir for its atoms. Its nearest atoms are in Å from its middle. An atom's moment is the spin in its share of the cell, which can be a neighbour's dangling bond's. A small v is a vacancy.", "notes_with_values_in_HSE06_unless_they_name_another_method": [], "band_gap_eV": {"HSE06": 1.51, "r2SCAN": 1.17}, "binding_energies": {"at_fixed_charge": [{"reaction": "Ga_Cd(+1) + Ga_Cd(+1) → Ga_Cd–Ga_Cd(+2)", "binding_eV": {"HSE06": -0.33, "r2SCAN": -0.33, "r2SCAN_in_the_large_cell": -0.33}}, {"reaction": "Ga_Cd(+1) + Ga_Cd(+1) + 2 e⁻ → Ga_Cd–Ga_Cd(0)", "binding_eV": {"HSE06": 0.03}}], "by_fermi_level_in_HSE06": [{"fermi_level": "the valence band's top", "reaction": "Ga_Cd(+1) + Ga_Cd(+1) → Ga_Cd–Ga_Cd(+2)", "binding_eV": {"HSE06": -0.33}}, {"fermi_level": "mid-gap", "reaction": "Ga_Cd(+1) + Ga_Cd(+1) → Ga_Cd–Ga_Cd(+2)", "binding_eV": {"HSE06": -0.33}}, {"fermi_level": "the conduction band's bottom", "reaction": "Ga_Cd(+1) + Ga_Cd(+1) + 2 e⁻ → Ga_Cd–Ga_Cd(0)", "binding_eV": {"HSE06": 0.03}}], "between_neutral_defects_in_HSE06": {"binding_eV": {"HSE06": 0.03}, "with_their_carriers_in_the_crystal": ["Ga_Cd(+1)"]}}, "stable_charges_in_HSE06": [2, 0], "charge_transition_levels": [{"transition": "(+2/0)", "above_valence_band_eV": {"HSE06": 1.33, "r2SCAN": 1.06, "r2SCAN_in_the_large_cell": 1.06}, "below_conduction_band_in_HSE06_eV": 0.18}], "levels_of_metastable_charges_between": [{"transition": "(+2/+1)", "above_valence_band_eV": {"HSE06": 1.33, "r2SCAN": 1.01, "r2SCAN_in_the_large_cell": 1.02}, "below_conduction_band_in_HSE06_eV": 0.18}, {"transition": "(+1/0)", "above_valence_band_eV": {"HSE06": 1.34, "r2SCAN": 1.11, "r2SCAN_in_the_large_cell": 1.1}, "below_conduction_band_in_HSE06_eV": 0.18}], "parts_alone": {"Ga_Cd": {"stable_charges_in_HSE06": [1], "charge_transition_levels": []}}, "states": [{"method": "HSE06", "charge": 2, "stable_for_fermi_levels_eV": [0.0, 1.33], "net_spin_μB": 0, "structure": "One Ga lies on a 4-fold site of Cd, with 4 Te at 2.66 to 2.74 Å. One Ga lies on a 4-fold site of Cd, with 4 Te at 2.66 to 2.74 Å. Those two atoms are 4.56 Å apart.", "energy_eV": {"HSE06": 8948.793}, "of_which_Kumagai_Oba_correction_eV": 0.299, "nearest_atoms": ["Ga -1.61 0.00 1.61", "Ga 1.61 0.00 -1.61", "Te -3.19 1.50 0.09", "Te 0.09 1.50 -3.19", "Te 3.19 1.50 -0.09", "Te -0.09 1.50 3.19", "Te 3.13 -1.59 -3.13", "Te -3.13 -1.59 3.13", "Te 0.00 -1.51 0.00"]}, {"method": "HSE06", "charge": 1, "stable_for_fermi_levels_eV": null, "net_spin_μB": 1, "structure": "One Ga lies on a 4-fold site of Cd, with 4 Te at 2.72 to 2.76 Å. One Ga lies on a 4-fold site of Cd, with 4 Te at 2.71 to 2.74 Å. Those two atoms are 4.77 Å apart. Its largest moments, in μB, are 0.15 on Ga, 0.13 on Ga and 0.10 on Te.", "energy_eV": {"HSE06": 8950.123}, "of_which_Kumagai_Oba_correction_eV": 0.062}, {"method": "HSE06", "charge": 0, "stable_for_fermi_levels_eV": [1.34, 1.51], "net_spin_μB": 0, "structure": "One Ga lies between the sites, with 3 Te at 2.92 Å and 3 Cd at 3.26 to 3.27 Å. One Ga lies on a 4-fold site of Cd, with 4 Te at 2.61 to 2.70 Å. A 4-fold site of Cd is empty, 2.03 Å from the Ga and 4.60 Å from the Ga. Those two atoms are 6.38 Å apart.", "energy_eV": {"HSE06": 8951.459}, "of_which_Kumagai_Oba_correction_eV": 0, "nearest_atoms": ["Ga 0.80 -1.87 1.87", "Ga -0.44 2.56 -2.56", "Te -1.74 0.96 -0.96", "Te -1.91 4.14 -4.14", "Te 1.17 4.13 -1.07", "Te 1.17 1.06 -4.13", "Te 1.24 0.98 2.32", "Te 1.24 -2.32 -0.98", "Te -2.05 -2.31 2.31", "Cd -0.48 -3.98 3.98", "Cd 2.93 -0.58 3.99", "Cd 2.93 -3.99 0.58", "Te 1.27 -2.32 5.58", "Te 1.27 -5.58 2.32", "Te 4.52 -2.32 2.32"], "next_state_found": {"method": "HSE06", "higher_by_eV": {"HSE06": 0.09}, "net_spin_μB": 0, "structure": "One Ga lies 0.42 Å from a 4-fold site of Cd, with 4 Te at 2.91 to 2.96 Å. One Ga lies on a 4-fold site of Cd, with 4 Te at 2.61 to 2.71 Å. Those two atoms are 5.00 Å apart."}}, {"method": "HSE06", "charge": -1, "stable_for_fermi_levels_eV": null, "net_spin_μB": 1, "structure": "One Ga lies on a 4-fold site of Cd, with 4 Te at 2.80 to 2.87 Å and 1 Ga at 3.15 Å. One Ga lies between the sites, with 3 Te at 2.92 to 2.94 Å, 1 Ga at 3.15 Å and 2 Cd at 3.30 Å. A 4-fold site of Cd is empty, 4.59 Å from the Ga and 2.04 Å from the Ga. Those two atoms are 3.15 Å apart. Its largest moments, in μB, are 0.22 on Ga, 0.16 on Te, 0.12 on Te, 0.12 on Te and 0.10 on Te.", "energy_eV": {"HSE06": 8953.493}, "of_which_Kumagai_Oba_correction_eV": 0.127}], "search": {"charges_tried": [-2, -1, 0, 1, 2, 3, 4], "r2SCAN_relaxations_in_the_small_cell": 278, "r2SCAN_relaxations_in_the_main_cell": 30, "HSE06_relaxations": 13}, "host_crystal": {"lattice": "relaxed in r²SCAN", "primitive_cell_Å": ["3.2787 -3.2787 0.0000", "-3.2787 0.0000 -3.2787", "3.2787 3.2787 0.0000"], "atoms_Å": ["Cd 0.0000 0.0000 0.0000", "Te 1.6394 -1.6394 -1.6393"], "static_permittivity_in_r2SCAN_xx_yy_zz": [10.7, 10.7, 10.7], "supercells": {"small": {"atoms": 64, "nearest_image_Å": 13.1}, "main": {"atoms": 216, "nearest_image_Å": 19.7, "matrix": [[-3, -6, -3], [-3, 0, 3], [-3, 0, -3]], "k_point": [0.23, -0.23, -0.25]}, "large": {"atoms": 304, "nearest_image_Å": 24.1}}}, "run_times": ["search of many r²SCAN relaxations, four at a time, in the small cell, 9 runs (64 atoms): 1,201 to 3,779 s each on 16 vCPUs (AMD EPYC).", "r²SCAN relaxation, in the main cell, 31 runs: 7 to 33 s each on one H100.", "HSE06 band edges, in the primitive cell (2 atoms): 16 s on 32 vCPUs (AMD EPYC).", "r²SCAN band edges, in the primitive cell, 2 runs (2 atoms): 8 to 29 s each on 32 vCPUs (AMD EPYC).", "HSE06 relaxation, in the main cell, 14 runs: 29 to 111 s each on one H100.", "r²SCAN relaxation, in the large cell, 4 runs: 12 to 35 s each on one H100."]}